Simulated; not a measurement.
{"material": "amorphous Hf₀.₈B₀.₂O₁.₃₈N₀.₃₅ on GaN", "family": "amorphous insulators on GaN and silicon carbide", "design": {"channel": "GaN", "host": "Hf", "guest": "B", "share": 0.2, "nitrogen": 0.2}, "what": "one periodic stack of amorphous Hf₀.₈B₀.₂O₁.₃₈N₀.₃₅ and GaN(0001), with two interfaces", "formula": "Ga120Hf33B8H18N136O63", "method": "Quenched from the melt with the learned potential PET-MAD, and partly relaxed in r²SCAN with the channel's inner planes held. The barriers use this stack's line-up, HSE06 edges for the channel, and dielectric-dependent PBE0 edges for the vibrating glass. The channel is two mirrored halves, whose backs are capped with hydrogen and face each other across a gap.", "check_against_measurements": {"summary": "Barriers for holes were compared with 18 photoemission values from three groups, mostly of simple oxides on GaN. A change of insulator within one group's values was 0.63 eV off, against 1.03 eV for predicting no change, but among the metal oxides alone it was hardly better than predicting no change. Barriers for electrons failed the same check (1.6 eV off, no better than no change), and oxynitrides, the interface's own dipole and the other properties are unchecked.", "properties": {"barrier for holes": {"bar": "missed, with an error in a change of 0.63 eV, where 0.5 was allowed and predicting no change gives 1.03", "least_change_taken_as_resolved": "0.65 eV"}}, "failed": {"barrier for electrons": "an error in a change of 1.63 eV, against a bar of 0.50 and 1.60 for predicting no change"}}, "known_limit": "Against 12 measured cases on GaN and SiC, ten of this method's conduction edges were within about 0.8 eV, as often high as low. MgO's was about 3 eV too low, and that of an oxide of Al and Ti 1.5 eV too high. So a change in the barrier for electrons between insulators was no better than predicting none.", "caveats": ["By our own rule, a cell is partly crystallised if its cations' strongest Bragg peak is over half a perfect crystal's. Glassy ones have 0.15 to 0.4 of it, and some lie between.", "The hybrid's gaps of these glasses can miss those of real films by about 2 eV either way. Silica's is 9.9 eV against a measured 8.9 (Afanas'ev and Stesmans, 2000), and MgO's barriers on GaN are 2.3 eV for holes and 0.1 for electrons, against a measured 1.2 and 2.8 (Supardan and colleagues, 2019)."], "against_photoemission": "This very pair wasn't compared. In the check's HfO₂ on GaN, the barrier for holes is 0.31 eV above the median of 2 series of measurements (whose values span 1.3 eV). Nitrogen moves the valence edge, and this design may miss by another amount.", "quench_ps": 13.8, "partly_crystallised": false, "strongest_bragg_peak_of_the_cations": 0.254, "barriers_ev": {"electrons": 1.72, "holes": 0.112}, "r2scan_gap_at_one_k_point_ev": 2.057, "largest_force_left_ev_angstrom": 0.086, "structure_from_learned_potential": {"lattice_angstrom": [[9.567, 5.524, 0.0], [-9.567, 5.524, 0.0], [0.0, 0.0, 44.657]], "sites_fractional": [["Ga", 0.9942, 0.5013, 0.6238], ["Ga", 0.1655, 0.835, 0.6278], ["Ga", 0.9956, 0.0007, 0.6284], ["Ga", 0.1674, 0.332, 0.6262], ["Ga", 0.3331, 0.6653, 0.6273], ["Ga", 0.3296, 0.1642, 0.6303], ["Ga", 0.4953, 0.4996, 0.6295], ["Ga", 0.6624, 0.8354, 0.6271], ["Ga", 0.4989, 0.0015, 0.6297], ["Ga", 0.6662, 0.3417, 0.6303], ["Ga", 0.8231, 0.6627, 0.6276], ["Ga", 0.833, 0.1741, 0.6288], ["N", 0.1662, 0.669, 0.6135], ["N", 0.3328, 0.0001, 0.6143], ["N", 0.1646, 0.1625, 0.6137], ["N", 0.3311, 0.4993, 0.6128], ["N", 0.4969, 0.8363, 0.6136], ["N", 0.4957, 0.3318, 0.6152], ["N", 0.6597, 0.6675, 0.6134], ["N", 0.831, 0.005, 0.6146], ["N", 0.665, 0.1718, 0.6158], ["N", 0.8265, 0.5012, 0.6121], ["N", 0.9943, 0.8316, 0.6154], ["N", 0.0005, 0.335, 0.6132], ["Ga", 0.1676, 0.6677, 0.5697], ["Ga", 0.3338, 0.0004, 0.5705], ["Ga", 0.1672, 0.1658, 0.5701], ["Ga", 0.3337, 0.5001, 0.5696], ["Ga", 0.4996, 0.8341, 0.57], ["Ga", 0.4994, 0.3331, 0.5711], ["Ga", 0.6651, 0.6663, 0.57], ["Ga", 0.8332, 0.0009, 0.5703], ["Ga", 0.6663, 0.1677, 0.571], ["Ga", 0.8312, 0.4997, 0.5692], ["Ga", 0.9991, 0.8328, 0.5706], ["Ga", 0.0001, 0.3329, 0.5695], ["N", 0.0, 0.5, 0.5558], ["N", 0.1667, 0.8333, 0.5558], ["N", 0.0, 0.0, 0.5558], ["N", 0.1667, 0.3333, 0.5558], ["N", 0.3333, 0.6667, 0.5558], ["N", 0.3333, 0.1667, 0.5558], ["N", 0.5, 0.5, 0.5558], ["N", 0.6667, 0.8333, 0.5558], ["N", 0.5, 0.0, 0.5558], ["N", 0.6667, 0.3333, 0.5558], ["N", 0.8333, 0.6667, 0.5558], ["N", 0.8333, 0.1667, 0.5558], ["Ga", 0.0, 0.5, 0.512], ["Ga", 0.1667, 0.8333, 0.512], ["Ga", 0.0, 0.0, 0.512], ["Ga", 0.1667, 0.3333, 0.512], ["Ga", 0.3333, 0.6667, 0.512], ["Ga", 0.3333, 0.1667, 0.512], ["Ga", 0.5, 0.5, 0.512], ["Ga", 0.6667, 0.8333, 0.512], ["Ga", 0.5, 0.0, 0.512], ["Ga", 0.6667, 0.3333, 0.512], ["Ga", 0.8333, 0.6667, 0.512], ["Ga", 0.8333, 0.1667, 0.512], ["N", 0.1667, 0.6667, 0.4976], ["N", 0.3333, 1.0, 0.4976], ["N", 0.1667, 0.1667, 0.4976], ["N", 0.3333, 0.5, 0.4976], ["N", 0.5, 0.8333, 0.4976], ["N", 0.5, 0.3333, 0.4976], ["N", 0.6667, 0.6667, 0.4976], ["N", 0.8333, 1.0, 0.4976], ["N", 0.6667, 0.1667, 0.4976], ["N", 0.8333, 0.5, 0.4976], ["N", 0.0, 0.8333, 0.4976], ["N", 1.0, 0.3333, 0.4976], ["Ga", 0.1667, 0.6667, 0.4538], ["Ga", 0.3333, 1.0, 0.4538], ["Ga", 0.1667, 0.1667, 0.4538], ["Ga", 0.3333, 0.5, 0.4538], ["Ga", 0.5, 0.8333, 0.4538], ["Ga", 0.5, 0.3333, 0.4538], ["Ga", 0.6667, 0.6667, 0.4538], ["Ga", 0.8333, 1.0, 0.4538], ["Ga", 0.6667, 0.1667, 0.4538], ["Ga", 0.8333, 0.5, 0.4538], ["Ga", 0.0, 0.8333, 0.4538], ["Ga", 1.0, 0.3333, 0.4538], ["N", 0.0, 0.5, 0.4395], ["N", 0.1667, 0.8333, 0.4395], ["N", 0.0, 0.0, 0.4395], ["N", 0.1667, 0.3333, 0.4395], ["N", 0.3333, 0.6667, 0.4395], ["N", 0.3333, 0.1667, 0.4395], ["N", 0.5, 0.5, 0.4395], ["N", 0.6667, 0.8333, 0.4395], ["N", 0.5, 0.0, 0.4395], ["N", 0.6667, 0.3333, 0.4395], ["N", 0.8333, 0.6667, 0.4395], ["N", 0.8333, 0.1667, 0.4395], ["Ga", 0.0, 0.5, 0.3957], ["Ga", 0.1667, 0.8333, 0.3957], ["Ga", 0.0, 0.0, 0.3957], ["Ga", 0.1667, 0.3333, 0.3957], ["Ga", 0.3333, 0.6667, 0.3957], ["Ga", 0.3333, 0.1667, 0.3957], ["Ga", 0.5, 0.5, 0.3957], ["Ga", 0.6667, 0.8333, 0.3957], ["Ga", 0.5, 0.0, 0.3957], ["Ga", 0.6667, 0.3333, 0.3957], ["Ga", 0.8333, 0.6667, 0.3957], ["Ga", 0.8333, 0.1667, 0.3957], ["N", 0.1667, 0.6667, 0.3813], ["N", 0.3333, 1.0, 0.3813], ["N", 0.1667, 0.1667, 0.3813], ["N", 0.3333, 0.5, 0.3813], ["N", 0.5, 0.8333, 0.3813], ["N", 0.5, 0.3333, 0.3813], ["N", 0.6667, 0.6667, 0.3813], ["N", 0.8333, 1.0, 0.3813], ["N", 0.6667, 0.1667, 0.3813], ["N", 0.8333, 0.5, 0.3813], ["N", 0.0, 0.8333, 0.3813], ["N", 1.0, 0.3333, 0.3813], ["H", 0.3333, 1.0, 0.3585], ["H", 0.1667, 0.1667, 0.3585], ["H", 0.3333, 0.5, 0.3585], ["H", 0.5, 0.8333, 0.3585], ["H", 0.6667, 0.6667, 0.3585], ["H", 0.6667, 0.1667, 0.3585], ["H", 0.8333, 0.5, 0.3585], ["H", 0.0, 0.8333, 0.3585], ["H", 1.0, 0.3333, 0.3585], ["Ga", 0.0078, 0.5011, 0.9985], ["Ga", 0.1744, 0.8351, 0.9953], ["Ga", 0.0062, 0.0042, 0.0013], ["Ga", 0.1653, 0.336, 0.0031], ["Ga", 0.3357, 0.6674, 0.9995], ["Ga", 0.3375, 0.1756, 0.0018], ["Ga", 0.5057, 0.5101, 0.0026], ["Ga", 0.6752, 0.8426, 0.0002], ["Ga", 0.5046, 0.0053, 0.0067], ["Ga", 0.6642, 0.3351, 0.9989], ["Ga", 0.8391, 0.6738, 0.9994], ["Ga", 0.8377, 0.1721, 0.9997], ["N", 0.1718, 0.6726, 0.0134], ["N", 0.3359, 0.0047, 0.0128], ["N", 0.1697, 0.1701, 0.0163], ["N", 0.3344, 0.5025, 0.0152], ["N", 0.5034, 0.8364, 0.0137], ["N", 0.502, 0.34, 0.0157], ["N", 0.6744, 0.6763, 0.0152], ["N", 0.8398, 0.0059, 0.0149], ["N", 0.6706, 0.1719, 0.0145], ["N", 0.8369, 0.5021, 0.0115], ["N", 0.0105, 0.838, 0.0135], ["N", 0.9994, 0.3346, 0.0159], ["Ga", 0.167, 0.6677, 0.0573], ["Ga", 0.3312, 0.9996, 0.0583], ["Ga", 0.1666, 0.1668, 0.0592], ["Ga", 0.3335, 0.5002, 0.0587], ["Ga", 0.5003, 0.8318, 0.0587], ["Ga", 0.5005, 0.3342, 0.0587], ["Ga", 0.6686, 0.6683, 0.0585], ["Ga", 0.8345, 0.001, 0.0583], ["Ga", 0.6691, 0.1692, 0.0588], ["Ga", 0.8344, 0.5006, 0.0569], ["Ga", 0.0018, 0.8337, 0.0575], ["Ga", 0.9996, 0.3336, 0.0588], ["N", 0.0, 0.5, 0.0725], ["N", 0.1667, 0.8333, 0.0725], ["N", 0.0, 0.0, 0.0725], ["N", 0.1667, 0.3333, 0.0725], ["N", 0.3333, 0.6667, 0.0725], ["N", 0.3333, 0.1667, 0.0725], ["N", 0.5, 0.5, 0.0725], ["N", 0.6667, 0.8333, 0.0725], ["N", 0.5, 0.0, 0.0725], ["N", 0.6667, 0.3333, 0.0725], ["N", 0.8333, 0.6667, 0.0725], ["N", 0.8333, 0.1667, 0.0725], ["Ga", 0.0, 0.5, 0.1163], ["Ga", 0.1667, 0.8333, 0.1163], ["Ga", 0.0, 0.0, 0.1163], ["Ga", 0.1667, 0.3333, 0.1163], ["Ga", 0.3333, 0.6667, 0.1163], ["Ga", 0.3333, 0.1667, 0.1163], ["Ga", 0.5, 0.5, 0.1163], ["Ga", 0.6667, 0.8333, 0.1163], ["Ga", 0.5, 0.0, 0.1163], ["Ga", 0.6667, 0.3333, 0.1163], ["Ga", 0.8333, 0.6667, 0.1163], ["Ga", 0.8333, 0.1667, 0.1163], ["N", 0.1667, 0.6667, 0.1307], ["N", 0.3333, 1.0, 0.1307], ["N", 0.1667, 0.1667, 0.1307], ["N", 0.3333, 0.5, 0.1307], ["N", 0.5, 0.8333, 0.1307], ["N", 0.5, 0.3333, 0.1307], ["N", 0.6667, 0.6667, 0.1307], ["N", 0.8333, 1.0, 0.1307], ["N", 0.6667, 0.1667, 0.1307], ["N", 0.8333, 0.5, 0.1307], ["N", 0.0, 0.8333, 0.1307], ["N", 1.0, 0.3333, 0.1307], ["Ga", 0.1667, 0.6667, 0.1745], ["Ga", 0.3333, 1.0, 0.1745], ["Ga", 0.1667, 0.1667, 0.1745], ["Ga", 0.3333, 0.5, 0.1745], ["Ga", 0.5, 0.8333, 0.1745], ["Ga", 0.5, 0.3333, 0.1745], ["Ga", 0.6667, 0.6667, 0.1745], ["Ga", 0.8333, 1.0, 0.1745], ["Ga", 0.6667, 0.1667, 0.1745], ["Ga", 0.8333, 0.5, 0.1745], ["Ga", 0.0, 0.8333, 0.1745], ["Ga", 1.0, 0.3333, 0.1745], ["N", 0.0, 0.5, 0.1888], ["N", 0.1667, 0.8333, 0.1888], ["N", 0.0, 0.0, 0.1888], ["N", 0.1667, 0.3333, 0.1888], ["N", 0.3333, 0.6667, 0.1888], ["N", 0.3333, 0.1667, 0.1888], ["N", 0.5, 0.5, 0.1888], ["N", 0.6667, 0.8333, 0.1888], ["N", 0.5, 0.0, 0.1888], ["N", 0.6667, 0.3333, 0.1888], ["N", 0.8333, 0.6667, 0.1888], ["N", 0.8333, 0.1667, 0.1888], ["Ga", 0.0, 0.5, 0.2326], ["Ga", 0.1667, 0.8333, 0.2326], ["Ga", 0.0, 0.0, 0.2326], ["Ga", 0.1667, 0.3333, 0.2326], ["Ga", 0.3333, 0.6667, 0.2326], ["Ga", 0.3333, 0.1667, 0.2326], ["Ga", 0.5, 0.5, 0.2326], ["Ga", 0.6667, 0.8333, 0.2326], ["Ga", 0.5, 0.0, 0.2326], ["Ga", 0.6667, 0.3333, 0.2326], ["Ga", 0.8333, 0.6667, 0.2326], ["Ga", 0.8333, 0.1667, 0.2326], ["N", 0.1667, 0.6667, 0.247], ["N", 0.3333, 1.0, 0.247], ["N", 0.1667, 0.1667, 0.247], ["N", 0.3333, 0.5, 0.247], ["N", 0.5, 0.8333, 0.247], ["N", 0.5, 0.3333, 0.247], ["N", 0.6667, 0.6667, 0.247], ["N", 0.8333, 1.0, 0.247], ["N", 0.6667, 0.1667, 0.247], ["N", 0.8333, 0.5, 0.247], ["N", 0.0, 0.8333, 0.247], ["N", 1.0, 0.3333, 0.247], ["H", 0.3333, 1.0, 0.2698], ["H", 0.1667, 0.1667, 0.2698], ["H", 0.3333, 0.5, 0.2698], ["H", 0.5, 0.8333, 0.2698], ["H", 0.6667, 0.6667, 0.2698], ["H", 0.6667, 0.1667, 0.2698], ["H", 0.8333, 0.5, 0.2698], ["H", 0.0, 0.8333, 0.2698], ["H", 1.0, 0.3333, 0.2698], ["N", 0.6871, 0.2325, 0.7253], ["O", 0.759, 0.6337, 0.668], ["O", 0.3523, 0.9069, 0.9072], ["O", 0.9544, 0.8107, 0.7052], ["O", 0.6528, 0.8417, 0.6684], ["O", 0.7986, 0.5148, 0.7712], ["O", 0.1045, 0.4391, 0.7016], ["O", 0.8313, 0.163, 0.9592], ["O", 0.3369, 0.4171, 0.9146], ["Hf", 0.019, 0.8543, 0.9333], ["B", 0.8676, 0.3607, 0.8807], ["O", 0.7866, 0.7834, 0.7488], ["Hf", 0.0616, 0.0467, 0.866], ["O", 0.9753, 0.7014, 0.901], ["N", 0.1793, 0.6704, 0.9136], ["B", 0.0106, 0.2371, 0.8745], ["O", 0.1376, 0.3944, 0.7861], ["Hf", 0.3866, 0.1397, 0.8094], ["Hf", 0.3154, 0.4784, 0.6934], ["O", 0.867, 0.2212, 0.6707], ["N", 0.3288, 0.6568, 0.67], ["O", 0.4217, 0.4878, 0.829], ["B", 0.1058, 0.9091, 0.772], ["Hf", 0.9145, 0.6812, 0.7422], ["Hf", 0.32, 0.7502, 0.872], ["O", 0.5338, 0.5364, 0.9619], ["N", 0.9842, 0.5532, 0.7247], ["O", 0.9744, 0.1312, 0.7937], ["O", 0.0898, 0.2375, 0.8493], ["Hf", 0.4936, 0.3604, 0.937], ["O", 0.1571, 0.6796, 0.7789], ["Hf", 0.5978, 0.4007, 0.7524], ["N", 0.5697, 0.3298, 0.7993], ["O", 0.9709, 0.5191, 0.664], ["Hf", 0.1258, 0.2089, 0.76], ["O", 0.3491, 0.0059, 0.7212], ["O", 0.5104, 0.0033, 0.6723], ["N", 0.8308, 0.5731, 0.8327], ["Hf", 0.3268, 0.87, 0.7557], ["N", 0.0439, 0.0453, 0.9574], ["O", 0.9305, 0.9224, 0.8369], ["O", 0.61, 0.5309, 0.8627], ["Hf", 0.7568, 0.1142, 0.7483], ["O", 0.322, 0.1234, 0.6712], ["O", 0.6977, 0.8676, 0.9587], ["Hf", 0.0448, 0.6755, 0.8163], ["O", 0.3037, 0.2018, 0.96], ["O", 0.596, 0.2961, 0.961], ["N", 0.7412, 0.1809, 0.8302], ["Hf", 0.6669, 0.7016, 0.933], ["O", 0.4649, 0.4815, 0.6699], ["B", 0.0335, 0.613, 0.9053], ["O", 0.8464, 0.8607, 0.9128], ["O", 0.3525, 0.6486, 0.9591], ["Hf", 0.8575, 0.373, 0.6976], ["O", 0.2693, 0.5545, 0.8706], ["Hf", 0.2098, 0.507, 0.9352], ["Hf", 0.1636, 0.9771, 0.7001], ["Hf", 0.8725, 0.9141, 0.7944], ["O", 0.9919, 0.4745, 0.8187], ["O", 0.2552, 0.1067, 0.8463], ["O", 0.1258, 0.8528, 0.7431], ["O", 0.1417, 0.1385, 0.7181], ["Hf", 0.7834, 0.5294, 0.8799], ["O", 0.0541, 0.0009, 0.7674], ["Hf", 0.4284, 0.5222, 0.8779], ["O", 0.0597, 0.4811, 0.9612], ["O", 0.4706, 0.0192, 0.7876], ["N", 0.7042, 0.9595, 0.7837], ["O", 0.6878, 0.7362, 0.8046], ["Hf", 0.7754, 0.8167, 0.7006], ["O", 0.5346, 0.6945, 0.9012], ["Hf", 0.1458, 0.6479, 0.6879], ["O", 0.2751, 0.4294, 0.7397], ["Hf", 0.9708, 0.2816, 0.8173], ["O", 0.4456, 0.2467, 0.9], ["O", 0.1482, 0.9862, 0.8981], ["O", 0.1583, 0.3036, 0.9605], ["Hf", 0.7755, 0.38, 0.8066], ["O", 0.4018, 0.6738, 0.7804], ["B", 0.6517, 0.2015, 0.8516], ["O", 0.1767, 0.3094, 0.6676], ["B", 0.2441, 0.8112, 0.9275], ["O", 0.1861, 0.7744, 0.8477], ["B", 0.7102, 0.512, 0.6844], ["N", 0.9835, 0.1433, 0.8973], ["O", 0.1662, 0.8287, 0.6704], ["Hf", 0.5099, 0.1757, 0.6981], ["N", 0.5003, 0.1081, 0.8474], ["Hf", 0.8746, 0.0438, 0.9356], ["O", 0.5372, 0.9171, 0.7382], ["O", 0.9858, 0.0047, 0.6704], ["B", 0.1702, 0.1851, 0.9576], ["Hf", 0.349, 0.4739, 0.7886], ["O", 0.9709, 0.2365, 0.7361], ["O", 0.8523, 0.719, 0.9591], ["Hf", 0.5914, 0.7627, 0.7619], ["Hf", 0.5843, 0.9852, 0.8173], ["O", 0.5409, 0.5338, 0.7695], ["O", 0.8102, 0.0045, 0.7151], ["N", 0.1876, 0.8468, 0.9525], ["N", 0.6788, 0.3731, 0.6736], ["N", 0.7264, 0.3189, 0.8714], ["Hf", 0.6355, 0.5487, 0.8184], ["O", 0.4902, 0.8352, 0.8473], ["O", 0.4565, 0.2877, 0.7237], ["N", 0.2837, 0.7067, 0.725], ["O", 0.6665, 0.525, 0.9162], ["N", 0.9321, 0.4752, 0.8992], ["Hf", 0.3554, 0.0708, 0.8818], ["Hf", 0.4864, 0.8272, 0.6954], ["O", 0.2313, 0.9594, 0.7883], ["O", 0.5617, 0.7074, 0.7164], ["O", 0.719, 0.537, 0.7158], ["O", 0.8426, 0.2774, 0.7794], ["Hf", 0.1387, 0.5271, 0.7478], ["Hf", 0.0022, 0.1758, 0.6935], ["O", 0.9487, 0.3123, 0.8665], ["O", 0.2953, 0.2557, 0.7858], ["O", 0.9825, 0.7844, 0.7867]]}, "structure_after_r2scan": {"lattice_angstrom": [[9.567, 5.524, 0.0], [-9.567, 5.524, 0.0], [0.0, 0.0, 44.657]], "sites_fractional": [["Ga", 0.9934, 0.4975, 0.6239], ["Ga", 0.1646, 0.8311, 0.628], ["Ga", 0.9945, 0.9964, 0.6283], ["Ga", 0.1667, 0.328, 0.6265], ["Ga", 0.3321, 0.6614, 0.6276], ["Ga", 0.3284, 0.16, 0.6306], ["Ga", 0.494, 0.4955, 0.6295], ["Ga", 0.6616, 0.8315, 0.6274], ["Ga", 0.4979, 0.9969, 0.6297], ["Ga", 0.665, 0.3371, 0.6304], ["Ga", 0.8219, 0.6583, 0.6277], ["Ga", 0.8324, 0.17, 0.6289], ["N", 0.1652, 0.6656, 0.6134], ["N", 0.3319, 0.9964, 0.6143], ["N", 0.1638, 0.1587, 0.6137], ["N", 0.33, 0.4955, 0.6128], ["N", 0.4962, 0.8324, 0.6136], ["N", 0.4946, 0.3279, 0.6152], ["N", 0.6592, 0.6639, 0.6134], ["N", 0.8299, 0.0014, 0.6145], ["N", 0.6644, 0.1679, 0.6157], ["N", 0.8258, 0.4975, 0.6121], ["N", 0.9933, 0.8274, 0.6153], ["N", 0.9999, 0.3315, 0.6133], ["Ga", 0.1676, 0.6674, 0.5699], ["Ga", 0.3338, 0.0002, 0.5707], ["Ga", 0.1672, 0.1654, 0.5702], ["Ga", 0.3336, 0.4997, 0.5699], ["Ga", 0.4995, 0.8337, 0.5702], ["Ga", 0.4991, 0.3325, 0.5713], ["Ga", 0.665, 0.6659, 0.5702], ["Ga", 0.833, 0.0006, 0.5705], ["Ga", 0.6662, 0.1673, 0.5712], ["Ga", 0.8311, 0.4995, 0.5693], ["Ga", 0.999, 0.8323, 0.5707], ["Ga", 0.0002, 0.3325, 0.5697], ["N", 0.0, 0.5, 0.5558], ["N", 0.1667, 0.8333, 0.5558], ["N", 0.0, 0.0, 0.5558], ["N", 0.1667, 0.3333, 0.5558], ["N", 0.3333, 0.6667, 0.5558], ["N", 0.3333, 0.1667, 0.5558], ["N", 0.5, 0.5, 0.5558], ["N", 0.6667, 0.8333, 0.5558], ["N", 0.5, 0.0, 0.5558], ["N", 0.6667, 0.3333, 0.5558], ["N", 0.8333, 0.6667, 0.5558], ["N", 0.8333, 0.1667, 0.5558], ["Ga", 0.0, 0.5, 0.512], ["Ga", 0.1667, 0.8333, 0.512], ["Ga", 0.0, 0.0, 0.512], ["Ga", 0.1667, 0.3333, 0.512], ["Ga", 0.3333, 0.6667, 0.512], ["Ga", 0.3333, 0.1667, 0.512], ["Ga", 0.5, 0.5, 0.512], ["Ga", 0.6667, 0.8333, 0.512], ["Ga", 0.5, 0.0, 0.512], ["Ga", 0.6667, 0.3333, 0.512], ["Ga", 0.8333, 0.6667, 0.512], ["Ga", 0.8333, 0.1667, 0.512], ["N", 0.1667, 0.6667, 0.4976], ["N", 0.3333, 1.0, 0.4976], ["N", 0.1667, 0.1667, 0.4976], ["N", 0.3333, 0.5, 0.4976], ["N", 0.5, 0.8333, 0.4976], ["N", 0.5, 0.3333, 0.4976], ["N", 0.6667, 0.6667, 0.4976], ["N", 0.8333, 1.0, 0.4976], ["N", 0.6667, 0.1667, 0.4976], ["N", 0.8333, 0.5, 0.4976], ["N", 0.0, 0.8333, 0.4976], ["N", 1.0, 0.3333, 0.4976], ["Ga", 0.1667, 0.6667, 0.4538], ["Ga", 0.3333, 1.0, 0.4538], ["Ga", 0.1667, 0.1667, 0.4538], ["Ga", 0.3333, 0.5, 0.4538], ["Ga", 0.5, 0.8333, 0.4538], ["Ga", 0.5, 0.3333, 0.4538], ["Ga", 0.6667, 0.6667, 0.4538], ["Ga", 0.8333, 1.0, 0.4538], ["Ga", 0.6667, 0.1667, 0.4538], ["Ga", 0.8333, 0.5, 0.4538], ["Ga", 0.0, 0.8333, 0.4538], ["Ga", 1.0, 0.3333, 0.4538], ["N", 0.0, 0.5, 0.4395], ["N", 0.1667, 0.8333, 0.4395], ["N", 0.0, 0.0, 0.4395], ["N", 0.1667, 0.3333, 0.4395], ["N", 0.3333, 0.6667, 0.4395], ["N", 0.3333, 0.1667, 0.4395], ["N", 0.5, 0.5, 0.4395], ["N", 0.6667, 0.8333, 0.4395], ["N", 0.5, 0.0, 0.4395], ["N", 0.6667, 0.3333, 0.4395], ["N", 0.8333, 0.6667, 0.4395], ["N", 0.8333, 0.1667, 0.4395], ["Ga", 0.0, 0.5, 0.3957], ["Ga", 0.1667, 0.8333, 0.3957], ["Ga", 0.0, 0.0, 0.3957], ["Ga", 0.1667, 0.3333, 0.3957], ["Ga", 0.3333, 0.6667, 0.3957], ["Ga", 0.3333, 0.1667, 0.3957], ["Ga", 0.5, 0.5, 0.3957], ["Ga", 0.6667, 0.8333, 0.3957], ["Ga", 0.5, 0.0, 0.3957], ["Ga", 0.6667, 0.3333, 0.3957], ["Ga", 0.8333, 0.6667, 0.3957], ["Ga", 0.8333, 0.1667, 0.3957], ["N", 0.1667, 0.6667, 0.3813], ["N", 0.3333, 1.0, 0.3813], ["N", 0.1667, 0.1667, 0.3813], ["N", 0.3333, 0.5, 0.3813], ["N", 0.5, 0.8333, 0.3813], ["N", 0.5, 0.3333, 0.3813], ["N", 0.6667, 0.6667, 0.3813], ["N", 0.8333, 1.0, 0.3813], ["N", 0.6667, 0.1667, 0.3813], ["N", 0.8333, 0.5, 0.3813], ["N", 0.0, 0.8333, 0.3813], ["N", 1.0, 0.3333, 0.3813], ["H", 0.3333, 1.0, 0.3585], ["H", 0.1667, 0.1667, 0.3585], ["H", 0.3333, 0.5, 0.3585], ["H", 0.5, 0.8333, 0.3585], ["H", 0.6667, 0.6667, 0.3585], ["H", 0.6667, 0.1667, 0.3585], ["H", 0.8333, 0.5, 0.3585], ["H", 0.0, 0.8333, 0.3585], ["H", 1.0, 0.3333, 0.3585], ["Ga", 0.0082, 0.4989, 0.9977], ["Ga", 0.1738, 0.8336, 0.9953], ["Ga", 0.0064, 0.0034, 0.0006], ["Ga", 0.1654, 0.3349, 0.0021], ["Ga", 0.3351, 0.665, 0.998], ["Ga", 0.3378, 0.1741, 0.0016], ["Ga", 0.5057, 0.5081, 0.0024], ["Ga", 0.675, 0.8411, 0.9998], ["Ga", 0.505, 0.005, 0.0059], ["Ga", 0.6643, 0.333, 0.999], ["Ga", 0.8389, 0.6724, 0.9994], ["Ga", 0.8379, 0.1701, 0.9995], ["N", 0.1722, 0.6707, 0.0131], ["N", 0.3362, 0.0037, 0.013], ["N", 0.17, 0.1695, 0.0162], ["N", 0.3345, 0.5014, 0.0148], ["N", 0.5027, 0.8351, 0.0131], ["N", 0.5022, 0.3387, 0.0158], ["N", 0.6742, 0.6751, 0.0152], ["N", 0.8398, 0.004, 0.0148], ["N", 0.6714, 0.1703, 0.0147], ["N", 0.8375, 0.5009, 0.0115], ["N", 0.0104, 0.8373, 0.0135], ["N", 0.0001, 0.3331, 0.0156], ["Ga", 0.1671, 0.6673, 0.0569], ["Ga", 0.3314, 0.9996, 0.0581], ["Ga", 0.1664, 0.167, 0.0589], ["Ga", 0.3331, 0.5, 0.0583], ["Ga", 0.5001, 0.8316, 0.0581], ["Ga", 0.5003, 0.3341, 0.0587], ["Ga", 0.6685, 0.6682, 0.0583], ["Ga", 0.8346, 0.0008, 0.058], ["Ga", 0.669, 0.1688, 0.0586], ["Ga", 0.8345, 0.5003, 0.0566], ["Ga", 0.0019, 0.834, 0.0573], ["Ga", 0.9998, 0.3335, 0.0584], ["N", 0.0, 0.5, 0.0725], ["N", 0.1667, 0.8333, 0.0725], ["N", 0.0, 0.0, 0.0725], ["N", 0.1667, 0.3333, 0.0725], ["N", 0.3333, 0.6667, 0.0725], ["N", 0.3333, 0.1667, 0.0725], ["N", 0.5, 0.5, 0.0725], ["N", 0.6667, 0.8333, 0.0725], ["N", 0.5, 0.0, 0.0725], ["N", 0.6667, 0.3333, 0.0725], ["N", 0.8333, 0.6667, 0.0725], ["N", 0.8333, 0.1667, 0.0725], ["Ga", 0.0, 0.5, 0.1163], ["Ga", 0.1667, 0.8333, 0.1163], ["Ga", 0.0, 0.0, 0.1163], ["Ga", 0.1667, 0.3333, 0.1163], ["Ga", 0.3333, 0.6667, 0.1163], ["Ga", 0.3333, 0.1667, 0.1163], ["Ga", 0.5, 0.5, 0.1163], ["Ga", 0.6667, 0.8333, 0.1163], ["Ga", 0.5, 0.0, 0.1163], ["Ga", 0.6667, 0.3333, 0.1163], ["Ga", 0.8333, 0.6667, 0.1163], ["Ga", 0.8333, 0.1667, 0.1163], ["N", 0.1667, 0.6667, 0.1307], ["N", 0.3333, 1.0, 0.1307], ["N", 0.1667, 0.1667, 0.1307], ["N", 0.3333, 0.5, 0.1307], ["N", 0.5, 0.8333, 0.1307], ["N", 0.5, 0.3333, 0.1307], ["N", 0.6667, 0.6667, 0.1307], ["N", 0.8333, 1.0, 0.1307], ["N", 0.6667, 0.1667, 0.1307], ["N", 0.8333, 0.5, 0.1307], ["N", 0.0, 0.8333, 0.1307], ["N", 1.0, 0.3333, 0.1307], ["Ga", 0.1667, 0.6667, 0.1745], ["Ga", 0.3333, 1.0, 0.1745], ["Ga", 0.1667, 0.1667, 0.1745], ["Ga", 0.3333, 0.5, 0.1745], ["Ga", 0.5, 0.8333, 0.1745], ["Ga", 0.5, 0.3333, 0.1745], ["Ga", 0.6667, 0.6667, 0.1745], ["Ga", 0.8333, 1.0, 0.1745], ["Ga", 0.6667, 0.1667, 0.1745], ["Ga", 0.8333, 0.5, 0.1745], ["Ga", 0.0, 0.8333, 0.1745], ["Ga", 1.0, 0.3333, 0.1745], ["N", 0.0, 0.5, 0.1888], ["N", 0.1667, 0.8333, 0.1888], ["N", 0.0, 0.0, 0.1888], ["N", 0.1667, 0.3333, 0.1888], ["N", 0.3333, 0.6667, 0.1888], ["N", 0.3333, 0.1667, 0.1888], ["N", 0.5, 0.5, 0.1888], ["N", 0.6667, 0.8333, 0.1888], ["N", 0.5, 0.0, 0.1888], ["N", 0.6667, 0.3333, 0.1888], ["N", 0.8333, 0.6667, 0.1888], ["N", 0.8333, 0.1667, 0.1888], ["Ga", 0.0, 0.5, 0.2326], ["Ga", 0.1667, 0.8333, 0.2326], ["Ga", 0.0, 0.0, 0.2326], ["Ga", 0.1667, 0.3333, 0.2326], ["Ga", 0.3333, 0.6667, 0.2326], ["Ga", 0.3333, 0.1667, 0.2326], ["Ga", 0.5, 0.5, 0.2326], ["Ga", 0.6667, 0.8333, 0.2326], ["Ga", 0.5, 0.0, 0.2326], ["Ga", 0.6667, 0.3333, 0.2326], ["Ga", 0.8333, 0.6667, 0.2326], ["Ga", 0.8333, 0.1667, 0.2326], ["N", 0.1667, 0.6667, 0.247], ["N", 0.3333, 1.0, 0.247], ["N", 0.1667, 0.1667, 0.247], ["N", 0.3333, 0.5, 0.247], ["N", 0.5, 0.8333, 0.247], ["N", 0.5, 0.3333, 0.247], ["N", 0.6667, 0.6667, 0.247], ["N", 0.8333, 1.0, 0.247], ["N", 0.6667, 0.1667, 0.247], ["N", 0.8333, 0.5, 0.247], ["N", 0.0, 0.8333, 0.247], ["N", 1.0, 0.3333, 0.247], ["H", 0.3333, 1.0, 0.2698], ["H", 0.1667, 0.1667, 0.2698], ["H", 0.3333, 0.5, 0.2698], ["H", 0.5, 0.8333, 0.2698], ["H", 0.6667, 0.6667, 0.2698], ["H", 0.6667, 0.1667, 0.2698], ["H", 0.8333, 0.5, 0.2698], ["H", 0.0, 0.8333, 0.2698], ["H", 1.0, 0.3333, 0.2698], ["N", 0.6859, 0.2201, 0.7246], ["O", 0.7578, 0.6253, 0.6679], ["O", 0.3524, 0.898, 0.9074], ["O", 0.9528, 0.8014, 0.7055], ["O", 0.6504, 0.8314, 0.6685], ["O", 0.795, 0.5028, 0.771], ["O", 0.104, 0.4314, 0.7015], ["O", 0.8315, 0.1567, 0.9592], ["O", 0.3442, 0.4063, 0.9152], ["Hf", 0.0187, 0.8496, 0.9326], ["B", 0.869, 0.351, 0.8803], ["O", 0.7825, 0.771, 0.7489], ["Hf", 0.0632, 0.0388, 0.8653], ["O", 0.9655, 0.6877, 0.9019], ["N", 0.1732, 0.6661, 0.9147], ["B", 0.0138, 0.2307, 0.8736], ["O", 0.1337, 0.3817, 0.7861], ["Hf", 0.3861, 0.1291, 0.8094], ["Hf", 0.3133, 0.4708, 0.6938], ["O", 0.8657, 0.2116, 0.6705], ["N", 0.3258, 0.6496, 0.67], ["O", 0.4155, 0.4846, 0.8301], ["B", 0.105, 0.8984, 0.7721], ["Hf", 0.9136, 0.6711, 0.7427], ["Hf", 0.3157, 0.7395, 0.8735], ["O", 0.5368, 0.5309, 0.9621], ["N", 0.9828, 0.5429, 0.7247], ["O", 0.9657, 0.1184, 0.7921], ["O", 0.0905, 0.2276, 0.8483], ["Hf", 0.4948, 0.3533, 0.9368], ["O", 0.153, 0.668, 0.7788], ["Hf", 0.5941, 0.3927, 0.7524], ["N", 0.5664, 0.3207, 0.7991], ["O", 0.9701, 0.5109, 0.664], ["Hf", 0.1235, 0.1981, 0.7599], ["O", 0.3483, 0.9945, 0.721], ["O", 0.5084, 0.9941, 0.6719], ["N", 0.8264, 0.5623, 0.8324], ["Hf", 0.3256, 0.8593, 0.7559], ["N", 0.0432, 0.0416, 0.9571], ["O", 0.9311, 0.9136, 0.8366], ["O", 0.6049, 0.5117, 0.8626], ["Hf", 0.7561, 0.103, 0.7485], ["O", 0.3199, 0.1156, 0.6712], ["O", 0.6972, 0.8616, 0.9586], ["Hf", 0.0407, 0.6629, 0.8162], ["O", 0.3036, 0.1979, 0.9604], ["O", 0.5933, 0.2855, 0.9618], ["N", 0.7391, 0.1685, 0.8297], ["Hf", 0.6694, 0.6951, 0.9331], ["O", 0.462, 0.4748, 0.6697], ["B", 0.0286, 0.6031, 0.9061], ["O", 0.8471, 0.8567, 0.9128], ["O", 0.3492, 0.6404, 0.9578], ["Hf", 0.8562, 0.3642, 0.6978], ["O", 0.2633, 0.542, 0.878], ["Hf", 0.2067, 0.4994, 0.9334], ["Hf", 0.1622, 0.9679, 0.7006], ["Hf", 0.8703, 0.9021, 0.7942], ["O", 0.9874, 0.4625, 0.8181], ["O", 0.256, 0.0973, 0.8462], ["O", 0.1248, 0.8429, 0.743], ["O", 0.1385, 0.1276, 0.718], ["Hf", 0.7807, 0.5166, 0.8797], ["O", 0.0547, 0.9911, 0.7677], ["Hf", 0.4303, 0.5139, 0.8786], ["O", 0.0601, 0.4755, 0.9608], ["O", 0.4703, 0.0088, 0.7878], ["N", 0.6993, 0.9458, 0.784], ["O", 0.6859, 0.7255, 0.8047], ["Hf", 0.772, 0.8042, 0.701], ["O", 0.5413, 0.6875, 0.9008], ["Hf", 0.1429, 0.6401, 0.6883], ["O", 0.2715, 0.4172, 0.7398], ["Hf", 0.9654, 0.2688, 0.8167], ["O", 0.4511, 0.2344, 0.9007], ["O", 0.1471, 0.9766, 0.8977], ["O", 0.1588, 0.3001, 0.96], ["Hf", 0.7705, 0.367, 0.8064], ["O", 0.3957, 0.6613, 0.7805], ["B", 0.6517, 0.1885, 0.8518], ["O", 0.1753, 0.3014, 0.6675], ["B", 0.2424, 0.8055, 0.928], ["O", 0.1809, 0.7562, 0.8481], ["B", 0.7084, 0.5031, 0.6843], ["N", 0.9888, 0.1394, 0.897], ["O", 0.1641, 0.821, 0.6701], ["Hf", 0.5085, 0.1652, 0.6982], ["N", 0.4995, 0.0974, 0.8474], ["Hf", 0.8743, 0.0401, 0.9346], ["O", 0.5354, 0.9062, 0.7385], ["O", 0.9822, 0.9955, 0.6699], ["B", 0.17, 0.1809, 0.9572], ["Hf", 0.344, 0.4618, 0.7894], ["O", 0.9687, 0.2273, 0.7355], ["O", 0.8535, 0.7156, 0.9594], ["Hf", 0.586, 0.7493, 0.7621], ["Hf", 0.5809, 0.971, 0.8176], ["O", 0.5355, 0.5232, 0.7701], ["O", 0.8084, 0.9932, 0.7152], ["N", 0.189, 0.8468, 0.9528], ["N", 0.6763, 0.3642, 0.6736], ["N", 0.7265, 0.3067, 0.8716], ["Hf", 0.6313, 0.5379, 0.8186], ["O", 0.4818, 0.8197, 0.8477], ["O", 0.4536, 0.2747, 0.7243], ["N", 0.2838, 0.6969, 0.725], ["O", 0.6661, 0.517, 0.9163], ["N", 0.9333, 0.4639, 0.8993], ["Hf", 0.3568, 0.0617, 0.8818], ["Hf", 0.4848, 0.8184, 0.6957], ["O", 0.2302, 0.9477, 0.7885], ["O", 0.5567, 0.6953, 0.7164], ["O", 0.7174, 0.5282, 0.7156], ["O", 0.8395, 0.2684, 0.7788], ["Hf", 0.1381, 0.5178, 0.748], ["Hf", 0.0, 0.1655, 0.6934], ["O", 0.9499, 0.304, 0.8655], ["O", 0.2914, 0.2454, 0.7863], ["O", 0.9809, 0.7735, 0.7866]]}, "definitions": "The barrier for holes is the channel's valence edge less the insulator's, and that for electrons is the insulator's conduction edge less the channel's. By our own rule, the glass's valence edge passes over one filled level for every 20 anions, which in oxides usually puts it 0.2 to 0.7 eV under the highest, and with nitrogen can put it further. Its conduction edge passes over up to as many empty levels that are spread over fewer than ten atoms.", "run_times": ["r²SCAN and HSE06 on the channel's crystal (4 atoms): 11 s on 16 vCPUs (Intel Xeon).", "melt, quench and vibrations of the glass with PET-MAD, 6 runs (109 atoms): 2,506 to 2,654 s each on 4 vCPUs (AMD EPYC).", "r²SCAN relaxation of the glass in the DFT code, 6 runs (109 atoms): 386 to 775 s each on 16 vCPUs (Intel Xeon).", "levels of the glass in the DFT code, once with HSE06 and twice with dielectric-dependent PBE0, 6 runs (109 atoms): 674 to 2,979 s each on 16 vCPUs (Intel Xeon).", "melt and quench of the insulator on the channel with PET-MAD, 10 runs (288 atoms): 942 to 2,971 s each on 16 vCPUs (AMD EPYC, Intel Xeon).", "r²SCAN relaxation of the stack in the DFT code, 10 runs (378 atoms): 438 to 1,867 s each on 16 vCPUs (AMD EPYC, Intel Xeon)."]}